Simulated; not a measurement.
{"formula": "Ni5CoTe12", "space_group": "C2/m", "property": "electric field gradients and quadrupole couplings", "method": {"name": "r²SCAN+rVV10", "program": "our DFT code", "known_error": "In our tests on 74 crystals, 83 quadrupole couplings of various elements lay typically 10% from the measured ones, and within 25% four times in five, though small ones can be far off."}, "notes": ["The gradients are for atoms at rest. Vzz is the tensor's principal value of largest size. A coupling is the size of eQVzz/h, for the isotope's tabulated quadrupole moment Q (Stone, IAEA, INDC(NDS)-0833, 2021). A site's number counts its element's sites in the structure's order.", "Spin–orbit coupling is left out, which can move the gradients at and beside Te. In our tests it moved some heavy elements' by next to nothing, and Bi's in Bi₂Se₃ by over half."], "caution": "Some of these results are doubtful; see the notes after them.", "structure": {"cell": {"a": 6.582, "b": 11.4, "c": 11.409, "beta": 101.34}, "sites": [["Ni", "2a", 0, 0, 0], ["Ni", "4g", 0, 0.3334, 0], ["Ni", "4h", 0, 0.1667, 0.5], ["Co", "2d", 0, 0.5, 0.5], ["Te", "4i", 0.1298, 0, 0.3837], ["Te", "4i", 0.2934, 0, 0.8814], ["Te", "8j", 0.1252, 0.3349, 0.3835], ["Te", "8j", 0.2073, 0.1664, 0.1186]], "relaxed_in": "r²SCAN+rVV10", "starting_structure": "a calculated one from the Alexandria database"}, "values": {"sites": {"Ni1": {"Vzz_1e21_V_per_m2": 1.41, "asymmetry": 0.09, "isotope": "61Ni", "quadrupole_coupling_size_MHz": 5.54, "highest_NQR_line_MHz": 2.77}, "Ni2": {"Vzz_1e21_V_per_m2": 1.42, "asymmetry": 0.03, "isotope": "61Ni", "quadrupole_coupling_size_MHz": 5.58, "highest_NQR_line_MHz": 2.79}, "Ni3": {"Vzz_1e21_V_per_m2": 1.15, "asymmetry": 0.08, "isotope": "61Ni", "quadrupole_coupling_size_MHz": 4.5, "highest_NQR_line_MHz": 2.25}, "Co": {"Vzz_1e21_V_per_m2": 2.08, "asymmetry": 0.05, "Vzz_axis": "at 59° to its shortest bond (to Te)", "isotope": "59Co", "quadrupole_coupling_size_MHz": 21.1, "highest_NQR_line_MHz": 4.52}, "Te1": {"Vzz_1e21_V_per_m2": -11.2, "asymmetry": 0.79}, "Te2": {"Vzz_1e21_V_per_m2": 6.79, "asymmetry": 0.02}, "Te3": {"Vzz_1e21_V_per_m2": -11.6, "asymmetry": 0.76}, "Te4": {"Vzz_1e21_V_per_m2": 6.1, "asymmetry": 0.01}}}, "ground_state": {"method": "r²SCAN+rVV10", "program": "our DFT code", "energy_above_hull_meV_per_atom": 8, "magnetic_order": "none"}, "notes_on_the_results": {"notes": ["By Löwdin's projections, Co's d orbitals hold 8.00 electrons, and dxy + dx²−y² − (dxz + dyz)/2 − dz² is +0.02, with z along the axis of Vzz. These counts move charge from anions to cations, so they compare only between sites with like neighbours, and to about 0.03 electron. A positive imbalance makes Vzz more positive, but uneven p orbitals, which aren't counted, often outweigh it.", "The gradient at Ni1, Ni2 and Ni3 is less sure than the known error says. In our repeats of gradients over 0.3 × 10²¹ V/m² that passed our other checks, our DFT code's and VASP's sizes differed by over a quarter at 17 of 48 sites of Ni and 12 of 44 of Ir, against 4% of all others.", "At Ni1, Ni2, Ni3, Te1, Te2, Te3 and Te4, a coarser mesh of k-points may change the gradient by up to a quarter, or by 0.04 × 10²¹ V/m² where it is small."]}, "run_times": {"this_property": ["Our DFT code, r²SCAN+rVV10 single point with electric field gradients, 2 runs (18 atoms): 77 s (245 k-points) and 1.7 min (480 k-points) on 16 vCPUs (Intel Xeon).", "Our DFT code, r²SCAN+rVV10 single point (18 atoms, 252 k-points): 89 s on 16 vCPUs (AMD EPYC).", "Together these used 71 vCPU-minutes."]}}